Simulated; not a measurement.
{"formula": "Li3SmSb2", "space_group": "P-3m1", "property": "point defect", "of": {"defect": "C on Sb's site"}, "method": {"name": "HSE06 supercell at one k-point, with the atoms held where r²SCAN left them after a search in PBEsol, and corrected for its size", "program": "VASP 6.6.1, with our DFT code for the band gap and the permittivities, and pydefect 0.10.1 for the correction", "known_error": "Only two deep acceptors' levels were checked, which were 0.06 and 0.13 eV deeper than measured; those tests had no host whose gap r²SCAN closes."}, "notes": ["Charges from +1 to −1 were calculated, in a supercell of 54 atoms whose images lie 10.7 Å apart. There, at one mean-value k-point, away from Γ, VASP relaxed eight defect structures with PBEsol, and then, with r²SCAN, the best at each charge that the defect held. A relaxation stops, often at its first step in the second functional, once it is predicted to gain under 4 meV more in the first or 8 meV in the second, and that gain is counted. One that runs out of steps may have up to 50 meV left. The size correction (after Kumagai and Oba) uses a static permittivity of 26 to 29 by axis, from our DFT code's perturbation theory with r²SCAN. That functional gives this crystal next to no gap, so the permittivity is a rough one, from a coarse k-mesh that avoids the points of high symmetry, and with the response to a field in HSE06.", "The remaining notes are on the crystal's structure and ground state.", "Sm is calculated as trivalent, with its 4f electrons held in the core, so their moment and levels are left out. Its PAW file is pslibrary's, regenerated with an added f projector that was set by agreement with VASP.", "The ground state's values with spin–orbit coupling are our DFT code's without it, plus the changes that VASP finds in r²SCAN, since our DFT code can't add it with our PAW files that hold 4f electrons in the core."], "caution": "Some of these results are doubtful; see the notes after them.", "structure": {"cell": {"a": 4.567, "c": 7.279}, "sites": [["Li", "1a", 0, 0, 0], ["Li", "2d", "1/3", "2/3", 0.1463], ["Sm", "1b", 0, 0, 0.5], ["Sb", "2d", "1/3", "2/3", 0.7526]], "relaxed_in": "r²SCAN", "starting_structure": "a calculated one from the Materials Project"}, "values": {"stable_charges": [0, -1], "transition_levels": [{"charges": "0/-1", "above_valence_band_eV": 0.0, "below_conduction_band_eV": 0.07, "kind": "shallow acceptor"}]}, "ground_state": {"method": "r²SCAN", "program": "our DFT code", "energy_above_hull_meV_per_atom": 0, "magnetic_order_without_4f_moments": "none"}, "notes_on_the_results": {"notes": ["VASP then ran HSE06 on two of the defect's structures and on the perfect cell, with the atoms held. Those are the states that were stable in r²SCAN or might become so, and the hybrid hasn't tested any other charge. The valence-band top is the perfect cell's highest level, moved by r²SCAN's step from its k-point to the true top, and the gap of 0.1 eV is HSE06's by our DFT code. Spin–orbit coupling is left out, and may narrow that gap by up to a few tenths of an eV. The 4f electrons of Sm are held in the core, so any band edge, level or trapping that they would bring is left out.", "As the Fermi level rises through the gap, the defect's charge goes from 0 to −1. (0/−1) is shallow: no deeper state of its hole was found, and a hydrogen-like model with a calculated band mass of 0.23 free-electron masses binds it by under 0.01 eV. No positive state was found to be stable in the gap.", "Counting from the valence-band top, the study from r²SCAN's energies, in the same gap, has (0/−1) shallow, under 0.01 eV from the valence-band top by a hydrogen-like model.", "At a charge of −1, it has 3 Sm at 2.49 Å and 3 Li at 2.53 Å, where Sb had 7 Li at 2.74 to 3.19 Å and 3 Sm at 3.21 Å (of which 4 Li are now 3.57 to 3.86 Å away), and lies 0.7 Å off the site.", "In HSE06 some of the charge is in a band at a charge of 0, so that state is left out.", "These further numbers aren't settled. A state at a charge of 0 isn't counted, since some of the charge is in a band. If it is counted, then by HSE06's own states, at 0 and −1, (0/−1) lies 0.19 eV inside the valence band. The energy of so spread a hole depends on the cell. At its one k-point, the perfect crystal's highest filled level lies 0.35 eV below the valence-band top, and the hole gains up to 0.11 eV by exchange with itself.", "With so narrow a gap in r²SCAN the bands are far from parabolic, so the band mass is rough, and so is a shallow level's depth. Only the nearest neighbours are listed, so longer bonds may be left out.", "A shallow level's depth isn't the hybrid's own, since the model takes its mass and permittivity from the study in r²SCAN. The level (0/−1) lies so near the conduction-band bottom that the charge −1 may not be stable.", "In r²SCAN the crystal's bands meet or nearly do, so its step to the valence-band top is rough.", "The remaining notes are on the crystal's structure and ground state.", "The ground state's bands, in r²SCAN, touch or overlap only slightly, and that functional can close a real gap."]}, "run_times": {"this_property": ["Our DFT code, r²SCAN single point, 2 runs (6 atoms): 6 s (100 k-points) and 9 s (320 k-points) on 4 vCPUs (Intel Xeon).", "Our DFT code, HSE06 single point (6 atoms, 144 k-points): 17 s on 16 vCPUs (AMD EPYC).", "Our DFT code, r²SCAN single point with band energies (6 atoms, 196 k-points, bands at 4 k-points): 7 s on 4 vCPUs (Intel Xeon).", "Our DFT code, r²SCAN DFPT permittivity and Born charges with their ground state, stopped by an error (6 atoms, 75 k-points): 41 s on 16 vCPUs (Intel Xeon).", "Our DFT code, HSE06 DFPT permittivity and Born charges with their ground state (6 atoms, 75 k-points): 8.2 min on 16 vCPUs (AMD EPYC).", "Our DFT code, r²SCAN DFPT Γ-point phonons with their ground state (6 atoms, 75 k-points): 5.8 min on 4 vCPUs (Intel Xeon).", "pydefect, finite-size charge corrections, 8 runs: 2 to 3 s each on 4 vCPUs, summing to 20 s.", "Its runs, timed or not, include those on the perfect crystal, and the semilocal search for the defect's structures."]}}